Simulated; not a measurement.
{"material": "amorphous Zn₆₄In₃₆ oxide", "family": "amorphous oxide semiconductors", "design": {"base": "Zn", "second": "In", "second_percent": 36, "third": null, "third_percent": 0, "fourth": null, "fourth_percent": 0}, "nominal_atomic_percent": {"In": 16.51, "O": 54.13, "Zn": 29.36}, "method": "One cell of this glass, which learned potentials quenched from the melt and DFT then relaxed. One cell's values scatter about the glass's. Springs kept the hot anions from pairing. So fast a quench leaves more disorder than a real glass has, and the composition may really crystallise or unmix. VASP then calculated the cells in r²SCAN+rVV10 at one k-point, without spin. A cell counts as relaxed if no force is over 0.15 eV/Å. A learned potential proposes how the ions follow a strain or a field, and directions in which it slides are pinned. That can leave one cell's modulus a fifth too high. The moduli are Voigt's averages, an upper bound. Neighbours are counted within 1.32 times the cation's usual distance to its three nearest anions, and their means are over the cations. The mean bond length averages each kind of bond's median. The formation energy is from the elements' crystals and molecules, whose runs had their own cutoff and k-meshes, with no correction. The electrons' responses are plain r²SCAN's. ε∞ is from our DFT code, by perturbation theory on a 3×3×3 mesh, with the cells as VASP had relaxed them. The ions' part of κ is VASP's, with Born charges from a finite field at one k-point. The spectrum is VASP's, of independent electrons on a 3×3×3 mesh, with the empty bands raised by HSE06's shift. Tauc's line is fitted where α is 30,000 to 200,000 per cm, and no gap is given where it ends well below the cells' lowest transitions. The index is at 633 nm, from our DFT code's ε∞, with that spectrum's dispersion.", "check_against_measurements": {"summary": "Against measurements on dense films and bulk glasses of oxides and oxynitrides, this method's mean error, and its root-mean-square error in a change, were: density 1% low and 5% (45 cases); Young's modulus 18% low and 21% (29 cases); index 1% high and 3% (34 cases); dielectric constant κ 3% low and 37% (76 cases); Tauc gap 13% low and 23% (31 cases, and 1 with no value). Over amorphous materials of all sorts, they were 1% high and 2% for 50 bond lengths, and 1% high and 13% for 53 coordination numbers. No formation energy or thermal conductivity was compared. Those cases had ε∞ from VASP's finite field at one k-point, so the index and κ with our DFT code's ε∞ haven't been compared with measurements.", "properties": {"density": {"bar": "met", "least_change_taken_as_resolved": "12%"}, "Young's modulus": {"bar": "missed, with an error in a change of 21% (23% among films), against a bar of 11% and 64% for predicting no change", "least_change_taken_as_resolved": "26%"}, "refractive index": {"bar": "missed, with an error in a change of 4.1% among films, against a bar of 3.5% and 19% for predicting no change", "least_change_taken_as_resolved": "7%"}, "dielectric constant κ": {"bar": "missed, with an error in a change of 37% (45% among films), against a bar of 15% and 90% for predicting no change", "least_change_taken_as_resolved": "57%"}, "mean bond length": {"bar": "missed, with an error in a change of 2.7% among films, against a bar of 2% and 22% for predicting no change", "least_change_taken_as_resolved": "4%"}, "mean coordination number": {"bar": "missed, with an error in a change of 13% (15% among films), against a bar of 10% and 69% for predicting no change", "least_change_taken_as_resolved": "17%"}}}, "atoms_in_the_cell": {"In": 16, "O": 53, "Zn": 29}, "density_g_per_cm3": 6.194, "mean_coordination": 4.622, "mean_bond_length_angstrom": 2.053, "formation_energy_ev_per_atom": -1.628, "static_dielectric_constant": 14.246, "refractive_index": 2.255, "electronic_dielectric_constant": 4.584, "hse06_gap_between_levels_at_gamma_ev": 2.058, "failures": ["It gave no elastic constants. They came out unstable, which this method's noise can cause."], "structure_from_the_learned_potential": {"cubic_cell_side_angstrom": 10.756, "positions_angstrom": {"In": [[1.843, 7.133, 7.321], [0.609, 9.187, 4.529], [10.683, 1.269, 6.066], [9.167, 3.584, 0.773], [2.941, 3.449, 1.624], [5.058, 7.338, 7.961], [6.003, 2.615, 0.99], [8.699, 1.27, 3.375], [0.743, 2.034, 9.177], [7.9, 8.013, 2.66], [2.945, 1.194, 4.523], [6.744, 4.351, 8.623], [2.643, 4.755, 9.357], [4.351, 4.302, 6.397], [4.324, 8.378, 4.617], [7.912, 9.293, 5.784]], "O": [[0.687, 5.836, 8.732], [1.839, 4.67, 2.965], [6.351, 10.082, 6.765], [0.883, 10.076, 2.615], [4.144, 2.207, 0.06], [4.911, 3.739, 2.459], [5.625, 5.875, 6.624], [6.794, 1.225, 4.437], [7.024, 4.2, 4.905], [9.644, 2.841, 9.663], [1.674, 10.656, 5.781], [8.492, 4.907, 7.516], [6.82, 6.485, 8.945], [5.151, 8.674, 9.528], [2.329, 2.971, 8.141], [2.492, 5.35, 6.105], [8.092, 7.191, 5.564], [7.527, 0.036, 9.646], [10.231, 0.542, 8.022], [8.553, 10.358, 2.151], [4.089, 10.321, 4.054], [3.037, 9.416, 0.622], [7.195, 2.393, 7.501], [2.749, 1.529, 2.425], [7.212, 3.659, 10.498], [3.671, 8.293, 6.609], [10.362, 2.348, 2.178], [9.445, 2.485, 4.861], [1.655, 3.756, 0.043], [4.751, 6.323, 0.623], [1.631, 7.012, 0.96], [6.52, 8.896, 4.005], [10.383, 8.743, 10.543], [7.546, 8.415, 0.617], [1.432, 2.517, 5.0], [5.696, 0.549, 1.559], [1.584, 9.08, 8.306], [9.589, 10.357, 5.099], [7.12, 6.115, 2.851], [9.833, 5.531, 0.758], [4.664, 3.988, 8.476], [4.496, 2.467, 5.452], [9.945, 7.918, 3.178], [10.022, 5.14, 3.775], [4.595, 6.359, 4.069], [8.79, 8.605, 7.868], [7.739, 2.935, 2.294], [0.251, 7.752, 6.08], [3.261, 6.646, 8.893], [10.594, 3.123, 7.217], [2.284, 7.891, 3.913], [4.33, 0.552, 7.908], [1.35, 0.722, 10.603]], "Zn": [[10.536, 9.362, 7.687], [0.942, 1.063, 1.704], [0.271, 3.45, 3.732], [10.151, 9.299, 1.637], [1.445, 3.779, 6.49], [3.499, 7.627, 10.689], [5.262, 5.72, 2.319], [5.863, 10.242, 8.661], [0.149, 6.779, 10.418], [3.999, 2.124, 8.887], [8.481, 1.463, 8.689], [2.974, 10.089, 7.259], [6.532, 6.124, 4.899], [2.653, 5.939, 4.135], [10.066, 4.492, 8.511], [6.243, 7.249, 10.633], [3.733, 0.434, 0.968], [2.122, 8.545, 2.092], [8.216, 4.575, 3.363], [9.859, 6.68, 4.874], [8.219, 6.796, 7.537], [5.956, 1.208, 6.392], [0.42, 5.853, 2.143], [8.603, 9.058, 9.739], [1.434, 9.62, 10.166], [5.86, 10.665, 3.403], [8.335, 3.416, 6.174], [5.89, 2.926, 4.006], [7.161, 10.39, 0.752]]}}, "structure_relaxed_by_dft": {"cubic_cell_side_angstrom": 10.709, "positions_angstrom": {"In": [[1.877, 7.106, 7.291], [0.624, 9.153, 4.524], [10.628, 1.294, 6.063], [9.122, 3.605, 0.809], [2.888, 3.505, 1.598], [5.076, 7.476, 7.932], [5.956, 2.588, 0.999], [8.662, 1.195, 3.404], [0.767, 2.073, 9.17], [7.938, 7.922, 2.664], [2.926, 1.198, 4.469], [6.752, 4.323, 8.649], [2.742, 4.731, 9.257], [4.595, 4.441, 6.142], [4.329, 8.302, 4.642], [7.863, 9.277, 5.765]], "O": [[0.721, 5.819, 8.665], [1.741, 4.703, 2.916], [6.219, 9.851, 6.762], [0.873, 10.055, 2.622], [4.148, 2.256, 10.698], [4.848, 3.685, 2.462], [5.66, 6.173, 6.498], [6.757, 1.107, 4.486], [6.738, 4.174, 4.99], [9.595, 2.852, 9.648], [1.648, 10.639, 5.756], [8.431, 4.85, 7.44], [6.805, 6.449, 8.925], [5.167, 8.672, 9.59], [2.378, 2.925, 8.121], [2.584, 5.326, 6.075], [8.139, 7.199, 5.459], [7.507, 0.03, 9.65], [10.187, 0.543, 8.006], [8.521, 10.236, 2.176], [4.047, 10.248, 4.048], [3.054, 9.388, 0.616], [7.125, 2.31, 7.516], [2.738, 1.568, 2.382], [7.177, 3.699, 10.538], [3.604, 8.306, 6.588], [10.262, 2.325, 2.181], [9.327, 2.483, 4.876], [1.652, 3.781, 10.691], [4.679, 6.182, 0.585], [1.632, 7.037, 0.954], [6.472, 8.785, 3.957], [10.318, 8.695, 10.453], [7.508, 8.32, 0.641], [1.398, 2.503, 4.933], [5.642, 0.537, 1.542], [1.585, 9.049, 8.282], [9.534, 10.328, 5.04], [7.096, 6.036, 2.82], [9.76, 5.556, 0.775], [4.72, 4.04, 8.259], [4.437, 2.448, 5.423], [10.011, 7.788, 3.093], [9.882, 5.076, 3.818], [4.538, 6.275, 4.029], [8.722, 8.56, 7.805], [7.65, 2.865, 2.361], [0.28, 7.721, 6.066], [3.307, 6.648, 8.843], [10.655, 3.113, 7.209], [2.284, 7.87, 3.913], [4.345, 0.55, 7.856], [1.373, 0.725, 10.57]], "Zn": [[10.477, 9.311, 7.723], [0.926, 1.078, 1.705], [0.247, 3.456, 3.706], [10.148, 9.248, 1.586], [1.595, 3.718, 6.451], [3.452, 7.565, 10.659], [5.223, 5.654, 2.301], [5.85, 10.244, 8.691], [0.181, 6.723, 10.351], [4.088, 2.185, 8.75], [8.477, 1.439, 8.687], [2.933, 10.09, 7.22], [6.552, 6.217, 4.787], [2.586, 5.91, 4.12], [10.041, 4.494, 8.423], [6.194, 7.154, 10.622], [3.668, 0.487, 0.886], [2.172, 8.552, 2.111], [8.094, 4.466, 3.45], [9.904, 6.597, 4.922], [8.106, 6.752, 7.436], [5.843, 1.117, 6.392], [0.316, 5.999, 2.211], [8.507, 8.944, 9.689], [1.437, 9.565, 10.139], [5.804, 10.562, 3.359], [8.178, 3.35, 6.152], [5.826, 2.775, 3.957], [7.107, 10.283, 0.788]]}}, "run_times": ["melt and quench on the learned potential PET-MAD-S 1.6, 6 runs (96 to 98 atoms): 2,405 to 6,053 s each on 16 vCPUs (AMD EPYC, Intel Xeon).", "r²SCAN response to a field in our DFT code, 4 runs (96 to 98 atoms): 27 to 34 s each on one H100."]}